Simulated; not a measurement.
{"formula": "Tl3Cr2HfSe6", "space_group": "C2/m", "property": "electric field gradients and quadrupole couplings", "method": {"name": "r²SCAN", "program": "dft", "known_error": "In our tests on 74 crystals, none a known magnet or with a U, 83 quadrupole couplings lay typically 10% from the measured ones, but small ones can be far off, and in four salts with nearly degenerate d orbitals Fe's Mössbauer splittings were mostly 1.6 to 3 times too large."}, "notes": ["The gradients are for atoms at rest. Vzz is the tensor's principal value of largest size. A coupling is the size of eQVzz/h, for the isotope's tabulated quadrupole moment Q (Stone, IAEA, INDC(NDS)-0833, 2021). A site's number counts its element's sites in the structure's order.", "Spin–orbit coupling is left out, which can move the gradients at and beside Tl and Hf. In our tests it moved some heavy elements' by next to nothing, and Bi's in Bi₂Se₃ by over half.", "The gradients are those of the magnetic state, whose order, uneven filling of the orbitals or slight distortion can give a site a gradient or an asymmetry that the structure's symmetry forbids. Where it makes a site's atoms differ, the largest is given. An NQR line leaves out the hyperfine field of that order, which would split it.", "The remaining notes are on the crystal's structure and ground state.", "Without a U, r²SCAN can turn an insulating sulfide or selenide with moments into a metal, as r²SCAN did GaV₄S₈ in our tests, though most such metals had no gap in HSE06 either.", "r²SCAN can give a metal moments that are too large, or that the real one lacks, and can choose the wrong order.", "r²SCAN puts the magnetic metals Cr, Fe and Co too low in energy beside many of their compounds, so this crystal's energy above the hull may be too high."], "caution": "Some of these results are doubtful; see the notes after them.", "values": {"sites": {"Tl1": {"Vzz_1e21_V_per_m2": null}, "Tl2": {"Vzz_1e21_V_per_m2": -1.24, "asymmetry": 0.19}, "Cr": {"Vzz_1e21_V_per_m2": -0.36, "asymmetry": 0.25, "Vzz_axis": "at 55° to its shortest bond (to Se)", "isotope": "53Cr", "quadrupole_coupling_size_MHz": 1.32, "highest_NQR_line_MHz": 0.666}, "Hf": {"Vzz_1e21_V_per_m2": 2.53, "asymmetry": 0.13, "isotope": "177Hf", "quadrupole_coupling_size_MHz": 206, "highest_NQR_line_MHz": 44.0}, "Se1": {"Vzz_1e21_V_per_m2": -7.76, "asymmetry": 0.01}, "Se2": {"Vzz_1e21_V_per_m2": -7.91, "asymmetry": 0.08}}}, "structure": {"cell": {"a": 6.528, "b": 11.309, "c": 8.348, "beta": 105.15}, "sites": [["Tl", "2a", 0, 0, 0], ["Tl", "4g", 0, 0.3339, 0], ["Cr", "4h", 0, 0.1664, 0.5], ["Hf", "2d", 0, 0.5, 0.5], ["Se", "4i", 0.2165, 0, 0.6802], ["Se", "8j", 0.232, 0.3279, 0.6806]], "relaxed_in": "r²SCAN", "starting_structure": "a calculated one from the Alexandria database"}, "ground_state": {"method": "r²SCAN", "program": "dft", "energy_above_hull_meV_per_atom": 17, "magnetic_order": "ferromagnetic"}, "notes_on_the_results": {"notes": ["In 10²¹ V/m², Vzz comes out as +0.85 (asymmetry 0.75) at Tl1. That isn't given as a value, since it changes much with the k-points.", "At Cr, a coarser mesh of k-points changes the gradient by 7%.", "By Löwdin's projections, Cr's d orbitals hold 4.72 electrons, and dxy + dx²−y² − (dxz + dyz)/2 − dz² is 0.00, with z along the axis of Vzz. These counts move charge from anions to cations, so they compare only between sites with like neighbours, and to about 0.03 electron. A positive imbalance makes Vzz more positive, but uneven p orbitals, which aren't counted, often outweigh it.", "At Tl2, Hf, Se1 and Se2, a coarser mesh of k-points may change the gradient by up to a quarter, or by 0.04 × 10²¹ V/m² where it is small.", "We haven't compared a gradient at Tl2 with measurement, so the known error doesn't cover it."]}, "run_times": {"this_property": ["r²SCAN single point with electric field gradients, 2 runs (12 atoms, spin-polarised): 76 s (324 k-points) and 2.6 min (640 k-points) on 16 vCPUs (Intel Xeon).", "r²SCAN single point (12 atoms, 384 k-points, spin-polarised): 2.8 min on 16 vCPUs (AMD EPYC).", "Together these used 1.8 vCPU-hours."]}}